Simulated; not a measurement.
{"formula": "C16H12ClFN2", "space_group": "P-1", "property": "effective masses", "method": {"name": "r²SCAN+rVV10 without spin–orbit coupling or phonons, as the bare bands' conductivity masses, averaged over each edge's carriers at 300 K", "program": "The DFT code and BoltzTraP2 26.3.1"}, "notes": ["A carrier's mass is the harmonic mean over directions.", "The distance to the next band is the least at one k-point, among the states within 0.1 eV of the edge.", "A density-of-states mass gives the effective density of states at 300 K, and can lie under the conductivity mass where a band isn't parabolic.", "Values are capped at 50 mₑ. A heavier mass is only rough, and the interpolation's noise can make it far too light.", "Coordinates of k are in the reciprocal axes of the conventional cell."], "caution": "The crystal's structure or ground state is in some doubt; see the notes after the results.", "values": {"electron_mass_mₑ": 5.5, "electron_masses_by_direction_mₑ": {"at 7° from b": 2.3, "at 7° from a": 10, "normal to the ab plane": "over 50"}, "electron_density_of_states_mass_mₑ": 5.6, "effective_density_of_conduction_states_at_300_K_per_cm3": 3.3e+20, "conduction_bottom_at": "zone-boundary point k = (0, 0.5, 0)", "distance_to_the_next_conduction_band_eV": 0.28, "hole_mass_mₑ": "over 50", "hole_masses_by_direction_mₑ": {"at 5° from [11−1]": "over 50", "at 19° from [1−1−1]": "over 50", "at 23° from [101]": "over 50"}, "hole_density_of_states_mass_mₑ": 21, "effective_density_of_valence_states_at_300_K_per_cm3": 2.3e+21, "valence_top_at": "zone-boundary point k = (0, 0.5, 0)", "distance_to_the_next_valence_band_eV": 0.06}, "structure": {"cell": {"a": 7.267, "b": 8.782, "c": 11.345, "alpha": 68.79, "beta": 74.91, "gamma": 76.15}, "sites": [["C", "2i", 0.0012, 0.0876, 0.1084], ["C", "2i", 0.0257, 0.7605, 0.991], ["C", "2i", 0.0942, 0.4709, 0.8333], ["C", "2i", 0.1018, 0.4674, 0.1767], ["C", "2i", 0.1276, 0.3222, 0.9278], ["C", "2i", 0.1544, 0.9886, 0.8187], ["C", "2i", 0.2159, 0.6868, 0.013], ["C", "2i", 0.2107, 0.8365, 0.3878], ["C", "2i", 0.2551, 0.5631, 0.7446], ["C", "2i", 0.2911, 0.7283, 0.3173], ["C", "2i", 0.3216, 0.861, 0.4597], ["C", "2i", 0.3422, 0.9168, 0.8419], ["C", "2i", 0.3732, 0.7679, 0.9372], ["C", "2i", 0.4103, 0.3263, 0.6079], ["C", "2i", 0.4818, 0.6434, 0.3187], ["C", "2i", 0.4907, 0.2183, 0.5369], ["H", "2i", 0.0636, 0.9008, 0.3884], ["H", "2i", 0.1463, 0.032, 0.1253], ["H", "2i", 0.1348, 0.1056, 0.7425], ["H", "2i", 0.2055, 0.7066, 0.2614], ["H", "2i", 0.2278, 0.6094, 0.6462], ["H", "2i", 0.2496, 0.6739, 0.769], ["H", "2i", 0.2754, 0.267, 0.9385], ["H", "2i", 0.2634, 0.3893, 0.6036], ["H", "2i", 0.4086, 0.1972, 0.4788], ["H", "2i", 0.4629, 0.9791, 0.7827], ["H", "2i", 0.4693, 0.5129, 0.2034], ["H", "2i", 0.5169, 0.7075, 0.9538], ["N", "2i", 0.2492, 0.5391, 0.1069], ["N", "2i", 0.444, 0.467, 0.7484], ["Cl", "2i", 0.1544, 0.2783, 0.2952], ["F", "2i", 0.2411, 0.9641, 0.5313]], "relaxed_in": "r²SCAN+rVV10", "starting_structure": "a measured one from the Crystallography Open Database"}, "ground_state": {"method": "r²SCAN+rVV10", "program": "dft", "energy_above_hull_meV_per_atom": 269, "magnetic_order": "none"}, "notes_on_the_results": {"notes": ["Electrons, whose edge lies at the zone-boundary point k = (0, 0.5, 0): 2.26 mₑ at 7° from b, 10.1 at 7° from a and 220 normal to the ab plane, with a harmonic mean of 5.50. Their density-of-states mass, with all bands and valleys, is 5.55 mₑ. At the edge's own wavevector, the next band lies 0.47 eV higher. Among the states within 0.1 eV of the edge, that vertical distance falls to about 0.28 eV.", "Holes, whose edge lies at the zone-boundary point k = (0, 0.5, 0): 81 mₑ at 5° from [11−1], 350 at 19° from [1−1−1] and 1300 at 23° from [101], with a harmonic mean of 190. Their density-of-states mass, with all bands and valleys, is 20.6 mₑ. At the edge's own wavevector, the next band lies 0.10 eV lower. Among the states within 0.1 eV of the edge, that vertical distance falls to about 0.06 eV.", "The remaining notes are on the crystal's structure and ground state.", "In our tests on crystals of molecules, so narrow a gap in r²SCAN+rVV10 was typically 25 to 40% narrower than HSE06's, which may itself be too narrow."], "on_the_method": {"known_error": "We have no test on crystals of molecules or on bands as narrow as its electrons' and holes', whose masses depend strongly on the functional, and whose real carriers often hop as small polarons."}}, "run_times": {"this_property": ["r²SCAN+rVV10 single point with band energies, 5 runs (64 atoms, 18 k-points): from 11 s (bands at 1 k-point) to 73 s (bands at 320 k-points) on 16 vCPUs, summing to 3.1 min.", "BoltzTraP2, band interpolation and Boltzmann transport (64 atoms, 4 bands, 311 irreducible k-points): 2 s on 4 vCPUs (AMD EPYC).", "Together these used 50 vCPU-minutes."]}}